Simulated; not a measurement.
{"formula": "LaZrS3", "space_group": "Pnma", "property": "Bader charges", "method": {"name": "r²SCAN, with Bader's analysis of the density", "program": "our DFT code", "known_error": "In our tests on over 100 crystals, our DFT code's and VASP's mean charges of an element differed by 0.01 e in the median, and by about 0.3 e at most, in perchlorates, where our DFT code's match a calculation with all the electrons."}, "notes": ["A Bader charge is not an oxidation state: in a salt it's usually smaller, and in an alloy it also counts how the atoms share the space.", "Our own script averages the atoms' charges, and gives any maximum of the density on a bond between two like atoms of a non-metal or metalloid to those atoms.", "Electrons between the atoms, as in an electride, count as an atom's unless the density has a maximum there."], "caution": "The crystal's structure or ground state is in some doubt; see the notes after the results.", "values": {"mean_charges_e": {"La": 1.88, "Zr": 1.98, "S": -1.29}, "mean_basin_volumes_Å3": {"La": 20.6, "Zr": 13.1, "S": 25.0}}, "structure": {"cell": {"a": 8.286, "b": 3.864, "c": 13.597}, "sites": [["La", "4c", 0.0769, 0.25, 0.173], ["Zr", "4c", 0.343, 0.25, 0.9484], ["S", "4c", 0.196, 0.25, 0.7837], ["S", "4c", 0.3416, 0.25, 0.5139], ["S", "4c", 0.475, 0.25, 0.1164]], "relaxed_in": "r²SCAN", "starting_structure": "a calculated one from the Alexandria database"}, "ground_state": {"method": "r²SCAN", "program": "our DFT code", "energy_above_hull_meV_per_atom": 53, "magnetic_order": "antiferromagnetic"}, "notes_on_the_results": {"notes": ["The remaining notes are on the crystal's structure and ground state.", "DFT often gives a metal weak moments that the real one lacks, so this one's may not be real."]}, "run_times": {"this_property": ["Our DFT code, r²SCAN single point with Bader charges (20 atoms, 210 k-points, spin-polarised): 3.5 min on 16 vCPUs (Intel Xeon)."]}}